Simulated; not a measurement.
{"formula": "Ba3Ce2NpN6", "space_group": "C2/m", "property": "band gap", "method": {"name": "HSE06, without phonons or spin–orbit coupling", "program": "dft", "known_error": "In our tests HSE06 left no gap in two magnets that are measured to have one of about 1 eV or more."}, "notes": ["The calculation keeps the crystal's symmetry, so it could miss a gap that needs orbitals or charges to order, or atoms to pair.", "The remaining notes are on the crystal's structure and ground state.", "r²SCAN leaves the 4f electron of trivalent Ce at the Fermi level, which can make an insulator a metal. A partly filled 4f shell has several states in r²SCAN, and a calculation can end in one that is up to 0.1 eV per atom above the lowest.", "A partly filled 5f shell has several states in r²SCAN, and a calculation can end in one that is up to 0.1 eV per atom above the lowest, with another gap and another ranking of the magnetic orders. In our tests, r²SCAN's volumes for metals with moments on uranium, plutonium or americium ran from 6% too small to 15% too large.", "The ground state's moments on neptunium are the spins alone, without the orbital moments that spin–orbit coupling brings. The real moments on neptunium, and their order, may be quite different, and in many such metals they vanish.", "DFT can miss strong correlation in the 5f bands of neptunium, so the real states at the Fermi level may be quite different.", "r²SCAN can give a metal moments that are too large, or that the real one lacks, and can choose the wrong order."], "caution": "The crystal's structure or ground state is in some doubt; see the notes after the results.", "values": {"band_gap_eV": 0.0}, "structure": {"cell": {"a": 6.301, "b": 10.879, "c": 6.695, "beta": 108.24}, "sites": [["Ba", "2a", 0, 0, 0], ["Ba", "4g", 0, 0.3302, 0], ["Ce", "4h", 0, 0.1661, 0.5], ["Np", "2d", 0, 0.5, 0.5], ["N", "4i", 0.2575, 0, 0.6855], ["N", "8j", 0.2107, 0.3494, 0.6785]], "relaxed_in": "r²SCAN", "starting_structure": "a calculated one from the Alexandria database"}, "ground_state": {"method": "r²SCAN", "program": "dft", "energy_above_hull_meV_per_atom": 17, "band_gap_eV": 0.0, "band_gap_with_spin_orbit_eV": 0.0, "magnetic_order": "ferromagnetic", "kind_of_order_is_decided_in_this_method": false}, "notes_on_the_results": {"notes": ["It isn't counted as a half-metal in HSE06: the minority spin has a gap of 1.22 eV, but the Fermi level lies at or beyond its upper edge.", "The remaining notes are on the crystal's structure and ground state.", "The magnetic order is undecided, since the lowest states are too close to rank with confidence."]}, "run_times": {"this_property": ["HSE06 single point with band energies, 4 runs (12 atoms, 84 k-points, bands at 10 k-points, spin-polarised): 40 to 78 min each on 16 vCPUs (Intel Xeon), summing to 3.8 h.", "PBEsol+U single point, 7 runs (12 atoms, 18 k-points, spin-polarised): 23 to 50 s each on 4 vCPUs (Intel Xeon), summing to 4.4 min.", "PBEsol+U search for the lowest filling of the orbitals (12 atoms, 18 k-points, spin-polarised, light settings): 71 s on 4 vCPUs (Intel Xeon).", "HSE06 single point with band energies, with its SCF unconverged (12 atoms, 84 k-points, bands at 10 k-points, spin-polarised): 5.8 min on 16 vCPUs (Intel Xeon).", "Together these used 63 vCPU-hours."]}}